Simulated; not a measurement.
{"formula": "Pr2Ta2O7Cl2", "space_group": "C2/m", "property": "lattice thermal conductivity", "of": {"temperature_K": 300}, "method": {"name": "the phonons' Boltzmann equation with three-phonon, four-phonon and isotope scattering, and wave-like tunnelling between branches, on forces from r²SCAN", "program": "Our DFT code, phono3py 4.13 and FourPhonon 1.3, with our own scripts for the force constants", "known_error": "In our test of r²SCAN near 300 K on 44 crystals that are bonded in three dimensions, it lay typically 13% above single crystals' measured values and 50% above polycrystals', and one in ten was off by a factor of 2."}, "notes": ["The crystal is taken as perfectly ordered, and any mixing of its elements on one kind of site, as in a solid solution, would usually lower the conductivity, and greatly if their masses differ widely.", "The conductivity is a mean over directions, for the perfect lattice as it is at 0 K, whether or not that survives to this temperature.", "The force constants were fitted to the forces in 108 randomly displaced supercells, with Born charges found by perturbation theory in our DFT code with r²SCAN.", "The strongest bonds set the cubic forces' share, which says little of a loosely held atom.", "The carriers' medians are weighted by the heat that each mode carries, and that of the free path needn't be the product of the other two. These medians follow whichever modes still carry the heat, so more scattering can raise them.", "The carriers' speed along a direction is only its part that way, and the figures that name no direction are of the mean.", "Branches are counted from the lowest at each wavevector.", "The phonons' mesh has 546 wavevectors, and a listed mode's share of the heat is that of all its equivalent wavevectors together. The modes nearest Γ also stand for the longer waves that the mesh misses, so their shares, and those of the lowest frequencies, depend on the mesh.", "Tunnelling between branches is in the conductivity, and is left out of the shares of the heat and of the medians.", "The 4f levels of Pr, which scatter phonons and hold heat in a real crystal, are left out.", "Wavevectors q are in the reciprocal axes of the conventional cell.", "Our tests of these vibrations against measurement had no crystal with a partly filled 4f shell in the core.", "The values leave out spin–orbit coupling.", "The remaining notes are on the crystal's structure and ground state.", "Pr is calculated as trivalent, with its 4f electrons held in the core, so their moment and levels are left out. Its PAW file is pslibrary's, regenerated with an added f projector that was set by agreement with VASP.", "Pr's filled 4f level can really lie above the anions' bands, and narrow the gap greatly.", "The gap in r²SCAN is usually too narrow, unless a real 4f level lies inside it.", "The ground state's values with spin–orbit coupling are our DFT code's without it, plus the changes that VASP finds in r²SCAN, since our DFT code can't add it with our PAW files that hold 4f electrons in the core."], "structure": {"cell": {"a": 15.475, "b": 3.936, "c": 6.938, "beta": 113.48}, "sites": [["Pr", "4i", 0.3093, 0, 0.3353], ["Ta", "4i", 0.0342, 0, 0.2967], ["O", "2a", 0, 0, 0], ["O", "4i", 0.0802, 0, 0.6518], ["O", "4i", 0.1729, 0, 0.4278], ["O", "4i", 0.4565, 0, 0.6665], ["Cl", "4i", 0.3224, 0, 0.9326]], "relaxed_in": "r²SCAN", "starting_structure": "a calculated one from the Materials Project"}, "values": {"conductivity_W_per_m_K": 6.5, "conductivity_by_axis_W_per_m_K": {"a": 4.5, "b": 11, "c": 4.3}, "principal_conductivities_W_per_m_K": [3.7, 4.7, 11], "isotopically_pure_conductivity_W_per_m_K": 6.5, "conductivity_in_100_nm_grains_W_per_m_K": 4.6, "conductivity_by_axis_within_one_100_nm_grain_W_per_m_K": {"a": 2.9, "b": 8.5, "c": 2.8}, "frequency_below_which_heat_is_carried_in_100_nm_grains_cm-1": {"50%": 84, "90%": 284}, "percent_of_heat_by_the_lowest_three_branches_in_100_nm_grains": 51, "lattice_thermal_diffusivity_mm2_per_s": 2.9, "isochoric_heat_capacity_MJ_per_m3_K": 2.25, "heat_carriers": {"median_free_path_nm": 28, "median_speed_km_per_s": 2.7, "median_lifetime_ps": 9.0, "percent_of_heat_capacity_that_carries_half_the_heat": 1.6}, "heat_carriers_along_the_best_direction": {"median_speed_km_per_s": 2.6, "median_lifetime_ps": 7.0, "percent_of_heat_capacity_that_carries_half_the_heat": 1.8}, "heat_carriers_along_the_worst_direction": {"median_speed_km_per_s": 1.9, "median_lifetime_ps": 16, "percent_of_heat_capacity_that_carries_half_the_heat": 0.3}, "frequency_below_which_heat_is_carried_cm-1": {"50%": 67, "90%": 214}, "percent_of_heat_by_frequency_cm-1": {"0 to 50": 34, "50 to 100": 36, "100 to 150": 14, "150 to 200": 5, "200 to 250": 2, "250 to 300": 2, "300 to 350": 1, "350 to 400": 2, "over 400": 4}, "percent_of_heat_by_branch": {"1": 23, "2": 22, "3": 18, "4": 8, "5": 3, "6": 3, "7 to 39": 23}, "modes_that_carry_the_most_heat": [{"branch": 1, "at": "q = (0, 1/13, 0)", "equivalent_wavevectors": 2, "frequency_cm-1": 18, "speed_km_per_s": 2.9, "lifetime_ps": 130, "percent_of_heat": 2.3}, {"branch": 3, "at": "q = (1/3, 1/13, −1/7)", "equivalent_wavevectors": 4, "frequency_cm-1": 59, "speed_km_per_s": 5.3, "lifetime_ps": 17, "percent_of_heat": 2.0}, {"branch": 2, "at": "q = (1/3, 0, −1/7)", "equivalent_wavevectors": 2, "frequency_cm-1": 25, "speed_km_per_s": 2.8, "lifetime_ps": 97, "percent_of_heat": 1.9}, {"branch": 1, "at": "q = (0, 1/13, 1/7)", "equivalent_wavevectors": 4, "frequency_cm-1": 27, "speed_km_per_s": 2.7, "lifetime_ps": 63, "percent_of_heat": 1.8}, {"branch": 1, "at": "q = (0, 0, 1/7)", "equivalent_wavevectors": 2, "frequency_cm-1": 18, "speed_km_per_s": 2.3, "lifetime_ps": 150, "percent_of_heat": 1.8}, {"branch": 3, "at": "q = (0, 1/13, 1/7)", "equivalent_wavevectors": 4, "frequency_cm-1": 56, "speed_km_per_s": 5.4, "lifetime_ps": 16, "percent_of_heat": 1.8}, {"branch": 3, "at": "q = (1/3, 1/13, 0)", "equivalent_wavevectors": 4, "frequency_cm-1": 56, "speed_km_per_s": 5.5, "lifetime_ps": 14, "percent_of_heat": 1.7}, {"branch": 3, "at": "q = (1/3, 0, 0)", "equivalent_wavevectors": 2, "frequency_cm-1": 37, "speed_km_per_s": 4.6, "lifetime_ps": 32, "percent_of_heat": 1.6}], "heat_capacity_weighted_anharmonic_linewidth_percent_of_frequency": 1.7, "cubic_forces_at_classical_thermal_displacements_percent_of_harmonic": 13, "four_phonon_percent_of_heat_carrying_phonons_scattering": 5, "tunnelling_percent_of_conductivity": 5}, "ground_state": {"method": "r²SCAN", "program": "our DFT code", "energy_above_hull_meV_per_atom": 0, "magnetic_order_without_4f_moments": "none"}, "notes_on_the_results": {"notes": ["The direction of the lowest principal value lies 29° from the normal to a and b.", "The conductivity would be 6% higher without four-phonon scattering, and 1% lower in the relaxation-time approximation.", "Our own correction for the longest sound waves, which phono3py's mesh samples poorly, gives 12% of the conductivity.", "The grains' walls are taken to scatter every phonon. The conductivity in grains includes 0.33 W/(m K) of tunnelling, which was calculated again with the walls' scattering added to the modes' widths. The values by axis within one grain include tunnelling.", "Tunnelling isn't calculated again for the mean values without four-phonon scattering and with one isotope of each element, but is held at 0.32 W/(m K).", "By the fitted force constants, the lowest optical mode at Γ is 67 cm⁻¹, moving the atoms mostly along b, with 92% of its kinetic energy on Ta; and the lowest mode of the waves that double the cell, at q = (0, 0, 1/2), is 45 cm⁻¹, moving the atoms mostly along a, with 46% of its kinetic energy on Ta, 40% on Pr and 12% on O. A mode can be low because its atoms are heavy, so these shares needn't show which atom is held most loosely.", "A separate calculation of its harmonic spectrum, by frozen waves, found no imaginary mode at its own wavevectors."]}, "run_times": {"this_property": ["Drawing of randomly displaced supercells: 2 s on 4 vCPUs (Intel Xeon).", "Our DFT code, r²SCAN single point, 90 runs: from 16 s (39 atoms, 4 k-points) to 33 s (65 atoms, 4 k-points) on 4 vCPUs (AMD EPYC), summing to 37 min.", "Our DFT code, r²SCAN single point, 22 runs: from 9 s (52 atoms, 2×2×2 k-mesh) to 19 s (65 atoms, 9 k-points) on 16 vCPUs (AMD EPYC), summing to 4.3 min.", "Our DFT code, r²SCAN DFPT permittivity and Born charges with their ground state (13 atoms, 48 k-points, 96-point k-mesh for the field's response in a reduced basis, 720-point k-mesh for the sum of the electric susceptibility): 2.0 min on 16 vCPUs (AMD EPYC).", "phono3py and FourPhonon, phonon Boltzmann transport with three-phonon scattering and randomly sampled four-phonon processes, after a fit of force constants to given forces (13 atoms, 546 three-phonon q-points): 5.0 min on 16 vCPUs (AMD EPYC).", "Together these used 5.5 vCPU-hours."]}}